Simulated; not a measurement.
{"formula": "Tl2EuCl8", "space_group": "P2/c", "property": "Mössbauer parameters", "of": {"nucleus": "151Eu"}, "method": {"name": "r²SCAN+rVV10", "program": "dft", "known_error": "In our tests its isomer shifts missed 26 measured ones by 1.3 mm/s on average, of a range of 14."}, "notes": ["The parameters are for atoms at rest. Velocities are for the γ ray of 21.54 keV. The coupling is eQVzz, for the ground level's tabulated quadrupole moment Q of +903 mb (Stone, IAEA, INDC(NDS)-0833, 2021).", "The isomer shift is against EuF₃, from the density at the nucleus by a straight line that is fitted to the measured shifts of 26 sites. It spreads the shifts of Eu(II) about half as widely again as they are measured. For Eu(III) it has held only in oxides and a fluoride. Beside Cl and Br, r²SCAN left that ion partly divalent, and its shift 4 mm/s too low. We haven't compared this nucleus's calculated couplings with measured ones.", "Spin–orbit coupling is left out, which can move the gradients at and beside Tl and Eu. In our tests it moved some heavy elements' by next to nothing, and Bi's in Bi₂Se₃ by over half.", "The gradients are those of the magnetic state, whose order, uneven filling of the orbitals or slight distortion can give a site a gradient or an asymmetry that the structure's symmetry forbids.", "In a metal, Eu that is really trivalent or of intermediate valence can come out too nearly divalent, with a shift that is several mm/s too low.", "The remaining notes are on the crystal's structure and ground state.", "r²SCAN can make the volume of a compound of divalent Eu 5% too small.", "Going by its formulas, the lowest mixture of competing phases holds more trivalent Eu than the crystal does. r²SCAN binds that ion too weakly, and so puts the crystal too low against that mixture, by up to about 30 meV per atom."], "caution": "The crystal's structure or ground state is in some doubt; see the notes after the results.", "structure": {"cell": {"a": 6.674, "b": 6.967, "c": 13.274, "beta": 105.75}, "sites": [["Tl", "4g", 0.2276, 0.177, 0.4843], ["Eu", "2e", 0, 0.6937, 0.25], ["Cl", "4g", 0.1452, 0.0332, 0.136], ["Cl", "4g", 0.2064, 0.4518, 0.607], ["Cl", "4g", 0.2754, 0.6302, 0.8348], ["Cl", "4g", 0.348, 0.1506, 0.9097]], "relaxed_in": "r²SCAN+rVV10", "starting_structure": "a guess, made by putting other elements into another crystal's structure, and relaxing or resizing it with learned potentials"}, "values": {"sites": {"Eu": {"isomer_shift_mm_per_s": -9.6, "quadrupole_coupling_mm_per_s": -5.31, "Vzz_1e21_V_per_m2": -4.23, "asymmetry": 0.64, "Vzz_axis": "at 28° to its shortest bond (to Cl)"}}}, "ground_state": {"method": "r²SCAN+rVV10", "program": "dft", "energy_above_hull_meV_per_atom": 68, "magnetic_order": "antiferromagnetic", "kind_of_order_is_decided_in_this_method": false}, "notes_on_the_results": {"notes": ["No hyperfine field is given, since in our tests at Eu and Gd its contact part was 3 to 8 times the whole measured field.", "The remaining notes are on the crystal's structure and ground state.", "The crystal's relaxation moved far from the starting structure.", "The crystal's strongest bonds, judged by their lengths, formed layers before its relaxation, and now form a three-dimensional network.", "The magnetic order is undecided, since the lowest states are too close to rank with confidence.", "r²SCAN puts europium's filled 4f states too high, which often closes a gap. In that functional the crystal's electrons nearly fill whole bands, so the real one may well be a semiconductor.", "Spin–orbit coupling takes the ground state's density of states at the Fermi level from 0.40 to 0.68 per eV per atom. So large a change may come from a sharp peak, and is then unreliable.", "r²SCAN+rVV10 can choose the wrong magnetic order in a metal."]}, "run_times": {"this_property": ["r²SCAN+rVV10 single point with electric field gradients, 2 runs (22 atoms, spin-polarised): 3.6 min (150 k-points) and 5.9 min (320 k-points) on 16 vCPUs (AMD EPYC)."]}}